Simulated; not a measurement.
{"molecule": "RuClBr", "what": "How bromochlororuthenium ionises, takes up an electron and breaks into ions, in the gas", "formula": "BrClRu", "about": "Each species is calculated as one molecule in vacuum, in its lowest form found. Molecules are chosen to fill series, and some have never been made.", "series": ["The ions of MClBr, in the gas", "The ions of RuBrX, in the gas", "The ions of RuClX, in the gas", "The ions of RuClₙBr, in the gas", "The ions of RuCl₂₋ₙBrₙ, in the gas", "The ions of RuClBrₙ, in the gas", "Ions by the loss of Cl from MClBr, in the gas", "Ions by the loss of X from RuBrX, in the gas", "Ions by the loss of Cl from RuClX, in the gas", "Ions by the loss of Cl from RuClₙBr, in the gas", "Ions by the loss of Cl from RuClBrₙ, in the gas", "Ions by the loss of Br from MClBr, in the gas", "Ions by the loss of Br from RuBrX, in the gas", "Ions by the loss of X from RuClX, in the gas", "Ions by the loss of Br from RuClₙBr, in the gas", "Ions by the loss of Br from RuClBrₙ, in the gas"], "method": {"program": "PySCF 2.15.1, with density fitting. Our own code converges most of its orbitals, by direct minimisation, moves the atoms, and does some of its sums in a faster order.", "structures": "Relaxed in ωB97X-D3(BJ) and def2-TZVP (def2-SVP on C and H past 12 atoms), with core potentials beyond Kr, and with diffuse s and p functions for an anion. Differences of its forces gave the harmonic vibrations. Hirshfeld's charges and spins rest on spherical, spin-restricted Hartree–Fock atoms in their ground configurations, with fractional fillings.", "search": "A neutral's shapes, conformers and spins were searched with the learned potential OrbMol-v2, and then with DFT. Each ion was relaxed in its likely spins, first in def2-SVP, from the neutral's structure, from forms that the potential proposed and, with up to 8 atoms, from stretched and bent ones. It's the lowest form that any start reached, even if its bonds changed. Other isomers weren't searched for, and may lie lower.", "energies": "Differences of single points on those structures, with all electrons and scalar relativity (X2C), in x2c-TZVPPall with diffuse s, p and d functions (on H, x2c-TZVPall with a diffuse s). Each electronic state is the lowest found in ωB97X-D3(BJ), and the other methods start from it. Open shells are unrestricted, and so is a singlet where that was found to lower it. The main method is ωB97M-V, whose VV10 term is added after convergence, and B2GP-PLYP is a double hybrid. Each species has the spin that is lowest in ωB97M-V, unless all three other functionals put another lower. PBE0, and r²SCAN more so, tend to spread a hole or an extra electron too widely, which makes such ions too stable. An anion counts only if it holds its electron, in ωB97M-V and at its own structure, since the energy of one that doesn't depends on the basis.", "CCSD(T)": "On BHandHLYP's determinant of the same state, in x2c-QZVPPall with diffuse s to f functions (on H, x2c-TZVPPall with diffuse s and p). The empty orbitals are cut to the natural ones with fillings over about 10⁻⁴, and MP2 adds the rest. The valence is correlated, with the outer core of groups 1 to 12 and the filled d shell of groups 13 and 14. It isn't extrapolated to a complete basis.", "shared_terms": "Every method's value includes the same spin–orbit shift, from two-component X2C with Boettger's screening, in a split-valence basis, with 30% exact and 70% non-collinear Slater exchange, whose spin part is scaled where a transition metal's spin would otherwise change. In tests that scaling itself lowered a state by up to 0.14 eV (2% of an ionisation energy), and which states had it isn't recorded. The shift can also miss much of a degenerate level's lowering, which matters most in small radicals of heavy metals. Adiabatic values and thresholds are for 0 K, with the same unscaled zero-point energies. Vertical ones have none. An affinity is positive where the anion lies below the neutral.", "neutrals_whose_search_was_refined_in_PBE0-D3(BJ)_in_dft": ["RuBr", "RuCl"]}, "checks_against_measurements": ["On 24 measured vertical ionisation energies of transition metals' compounds (d⁰ and d¹⁰ halides and oxides, metallocenes and two carbonyls), ωB97M-V is off by a mean of 0.22 eV (2.3%), which passes the limit of 5% that was set beforehand, as do its trends. It had no case like this one, so this counts as unchecked.", "On 23 measured adiabatic ionisation energies of transition metals' compounds (small oxides, carbonyls, Cp compounds and three monofluorides), ωB97M-V is off by a mean of 0.22 eV (2.9%), which passes the limit of 5% that was set beforehand, as do its trends. It had no case like this one, so this counts as unchecked.", "On 36 measured adiabatic electron affinities of transition metals' compounds (mostly oxides and carbonyls, with only two halides), ωB97M-V is off by a mean of 0.20 eV (9.8%), which passes the limit of 12% that was set beforehand, as do its trends. It had no case like this one, so this counts as unchecked.", "On 14 measured vertical detachment energies (two thirds of them of metal halides' closed-shell anions), ωB97M-V is off by a mean of 0.13 eV (2.7%), but that is too few to judge. It gave no value for 1 more. Its mean signed error is -2.0%, and its largest is 0.22 eV. Its differences between related molecules are 17% off, and 5 of the 5 that are clearly not zero have the right sign. The other methods' mean errors are PBE0-D3(BJ) 11.1% on 14, r²SCAN-D4 15.0% on 14, B2GP-PLYP-D3(BJ) 5.4% on 14, CCSD(T) 1.2% on 14.", "On 16 measured thresholds of dissociative ionisation (of halomethanes, three hydrides and three carbonyls), ωB97M-V is off by a mean of 0.25 eV (2.1%), which passes the limit of 3% that was set beforehand, as do its trends. It had no case like this one, so this counts as unchecked.", "Vertical affinities and the other thresholds have no check of their own."], "check_of_the_search": "120 of these molecules, of up to 25 atoms, were drawn at random and calculated again from other starts, with twice the search. Of 63 main-group ones, 59 kept their ionisation energies and adiabatic affinity within 0.05 eV (about 0.5% of an ionisation energy), and in 1 a value changed by over 0.2 eV or only one search found the ion. Of 57 with a transition metal, 54 kept their ionisation energies and adiabatic affinity within 0.05 eV (about 0.5% of an ionisation energy), and in none a value changed by over 0.2 eV or only one search found the ion.", "check_in_a_second_code": "Psi4 1.11 repeated ωB97M-V's single points for 56 small molecules drawn at random, from its own first guess and with no search for the electronic state. Of 99 adiabatic ionisation energies and affinities, 88 agree within 0.02 eV (about 0.2% of an ionisation energy, or 1% of an affinity), and 9 differ by over 0.1 eV. In 8 of those Psi4's total energies are the higher, as they would be if it stopped in a higher state. The median difference is 0.3 meV. ", "doubts": ["Some of these results are doubtful; see the notes after them."], "ionisation": {"vertical_ionisation_energy": {"eV": {"ωB97M-V": 10.08, "PBE0-D3(BJ)": 9.7, "r²SCAN-D4": 9.47, "B2GP-PLYP-D3(BJ)": 9.73, "CCSD(T)": 9.77}, "agreement": "They agree on its sign, and span 0.61 eV (6% of ωB97M-V's).", "of_which_eV": {"spin–orbit": 0.01}}, "adiabatic_ionisation_energy": {"eV": {"ωB97M-V": 9.59, "PBE0-D3(BJ)": 9.44, "r²SCAN-D4": 9.22, "B2GP-PLYP-D3(BJ)": 9.42, "CCSD(T)": 9.55}, "agreement": "They agree on its sign, and span 0.37 eV (4% of ωB97M-V's).", "of_which_eV": {"zero-point": 0.01, "spin–orbit": -0.1}}, "the_ion's_relaxation_from_the_neutral's_structure_in_ωB97M-V_eV": -0.39, "the_orbital_that_is_emptied_in_ωB97M-V": {"percent_on": {"Ru 4d": 100}, "rms_radius_Å": 1.0, "without_that_electron_it_is_a": "sextet"}}, "attachment": {"vertical_electron_affinity": {"eV": {"ωB97M-V": 2.73, "PBE0-D3(BJ)": 2.48, "r²SCAN-D4": 2.47, "B2GP-PLYP-D3(BJ)": 2.68, "CCSD(T)": 2.66}, "agreement": "They agree on its sign, and span 0.26 eV (10% of ωB97M-V's).", "of_which_eV": {"spin–orbit": 0.01}}, "adiabatic_electron_affinity": {"eV": {"ωB97M-V": 2.82, "PBE0-D3(BJ)": 2.54, "r²SCAN-D4": 2.52, "B2GP-PLYP-D3(BJ)": 2.74, "CCSD(T)": 2.73}, "agreement": "They agree on its sign, and span 0.30 eV (11% of ωB97M-V's).", "of_which_eV": {"zero-point": 0.01, "spin–orbit": 0.01}}, "anion's_vertical_detachment_energy": {"eV": {"ωB97M-V": 2.87, "PBE0-D3(BJ)": 2.61, "r²SCAN-D4": 2.59, "B2GP-PLYP-D3(BJ)": 2.8, "CCSD(T)": 2.78}, "agreement": "They agree on its sign, and span 0.28 eV (10% of ωB97M-V's).", "of_which_eV": {"spin–orbit": 0.01}}, "the_ion's_relaxation_from_the_neutral's_structure_in_ωB97M-V_eV": -0.08, "the_extra_electron's_orbital_in_the_relaxed_anion_in_ωB97M-V": {"percent_on": {"Ru 4d": 59, "Ru 5s": 34}, "rms_radius_Å": 1.6, "without_that_electron_it_is_a": "quintet"}}, "breaking": {"a_threshold_is": "The least energy that an electron has to bring, for two parts at rest in their lowest forms. An ion can appear later than that, since no barrier or rate of breaking is calculated, and attachment happens only at the molecule's resonances, which aren't calculated either. A negative threshold means that the step gives out energy. To break a bond into neutrals or an ion pair, an electron usually has to excite the molecule first, which can take several eV more than the energy given. Only the breaks that are listed were calculated, and another, such as one within a ligand or the loss of H2 or HX, may need less.", "breaks": [{"parts": [{"species": "RuBr", "name": "ruthenium monobromide", "spins": {"RuBr": "quartet", "RuBr⁺": "quintet", "RuBr⁻": "quintet"}, "in_ωB97M-V_eV": {"adiabatic ionisation energy": 8.24, "adiabatic electron affinity": 1.27}}, {"species": "Cl", "name": "chlorine atom", "spins": {"Cl": "doublet", "Cl⁺": "triplet", "Cl⁻": "singlet"}, "in_ωB97M-V_eV": {"adiabatic ionisation energy": 12.99, "adiabatic electron affinity": 3.59}}], "thresholds": [{"bond dissociation energy at 0 K": "RuClBr → RuBr + Cl", "eV": {"ωB97M-V": 3.73, "PBE0-D3(BJ)": 3.91, "r²SCAN-D4": 4.14, "B2GP-PLYP-D3(BJ)": 3.82, "CCSD(T)": 3.95}, "agreement": "They agree on its sign, and span 0.41 eV (11% of ωB97M-V's).", "of_which_eV": {"zero-point": -0.03, "spin–orbit": -0.21}}, {"dissociative ionisation": "e⁻ + RuClBr → RuBr⁺ + Cl + 2 e⁻", "eV": {"ωB97M-V": 11.96, "PBE0-D3(BJ)": 11.97, "r²SCAN-D4": 12.1, "B2GP-PLYP-D3(BJ)": 11.91, "CCSD(T)": 12.0}, "agreement": "They agree on its sign, and span 0.19 eV (2% of ωB97M-V's).", "of_which_eV": {"zero-point": -0.03, "spin–orbit": -0.04}, "dissociation_energy_of_RuClBr⁺_into_these_in_ωB97M-V_eV": 2.37}, {"dissociative ionisation": "e⁻ + RuClBr → RuBr + Cl⁺ + 2 e⁻", "eV": {"ωB97M-V": 16.71, "PBE0-D3(BJ)": 16.89, "r²SCAN-D4": 17.17, "B2GP-PLYP-D3(BJ)": 16.71, "CCSD(T)": 16.86}, "agreement": "They agree on its sign, and span 0.46 eV (3% of ωB97M-V's).", "of_which_eV": {"zero-point": -0.03, "spin–orbit": -0.18}, "dissociation_energy_of_RuClBr⁺_into_these_in_ωB97M-V_eV": 7.12}, {"dissociative attachment": "e⁻ + RuClBr → RuBr⁻ + Cl", "eV": {"ωB97M-V": 2.45, "PBE0-D3(BJ)": 2.56, "r²SCAN-D4": 2.62, "B2GP-PLYP-D3(BJ)": 2.41, "CCSD(T)": 2.38}, "agreement": "They agree on its sign, and span 0.24 eV (10% of ωB97M-V's).", "of_which_eV": {"zero-point": -0.04, "spin–orbit": -0.04}, "dissociation_energy_of_RuClBr⁻_into_these_in_ωB97M-V_eV": 5.27}, {"dissociative attachment": "e⁻ + RuClBr → RuBr + Cl⁻", "eV": {"ωB97M-V": 0.14, "PBE0-D3(BJ)": 0.39, "r²SCAN-D4": 0.57, "B2GP-PLYP-D3(BJ)": 0.31, "CCSD(T)": 0.43}, "agreement": "They agree on its sign, and span 0.43 eV (307% of ωB97M-V's).", "of_which_eV": {"zero-point": -0.03, "spin–orbit": -0.17}, "dissociation_energy_of_RuClBr⁻_into_these_in_ωB97M-V_eV": 2.96}, {"ion pair": "e⁻ + RuClBr → RuBr⁺ + Cl⁻ + e⁻", "eV": {"ωB97M-V": 8.38, "PBE0-D3(BJ)": 8.45, "r²SCAN-D4": 8.52, "B2GP-PLYP-D3(BJ)": 8.4, "CCSD(T)": 8.48}, "agreement": "They agree on its sign, and span 0.14 eV (2% of ωB97M-V's).", "of_which_eV": {"zero-point": -0.03, "spin–orbit": 0.0}}]}, {"parts": [{"species": "RuCl", "name": "ruthenium monochloride", "spins": {"RuCl": "quartet", "RuCl⁺": "quintet", "RuCl⁻": "quintet"}, "in_ωB97M-V_eV": {"adiabatic ionisation energy": 8.3, "adiabatic electron affinity": 1.24}}, {"species": "Br", "name": "bromine atom", "spins": {"Br": "doublet", "Br⁺": "triplet", "Br⁻": "singlet"}, "in_ωB97M-V_eV": {"adiabatic ionisation energy": 11.71, "adiabatic electron affinity": 3.23}}], "thresholds": [{"bond dissociation energy at 0 K": "RuClBr → RuCl + Br", "eV": {"ωB97M-V": 3.17, "PBE0-D3(BJ)": 3.47, "r²SCAN-D4": 3.69, "B2GP-PLYP-D3(BJ)": 3.39, "CCSD(T)": 3.49}, "agreement": "They agree on its sign, and span 0.52 eV (16% of ωB97M-V's).", "of_which_eV": {"zero-point": -0.03, "spin–orbit": -0.31}}, {"dissociative ionisation": "e⁻ + RuClBr → RuCl⁺ + Br + 2 e⁻", "eV": {"ωB97M-V": 11.48, "PBE0-D3(BJ)": 11.61, "r²SCAN-D4": 11.75, "B2GP-PLYP-D3(BJ)": 11.56, "CCSD(T)": 11.61}, "agreement": "They agree on its sign, and span 0.27 eV (2% of ωB97M-V's).", "of_which_eV": {"zero-point": -0.02, "spin–orbit": -0.15}, "dissociation_energy_of_RuClBr⁺_into_these_in_ωB97M-V_eV": 1.89}, {"dissociative ionisation": "e⁻ + RuClBr → RuCl + Br⁺ + 2 e⁻", "eV": {"ωB97M-V": 14.88, "PBE0-D3(BJ)": 15.21, "r²SCAN-D4": 15.51, "B2GP-PLYP-D3(BJ)": 15.06, "CCSD(T)": 15.17}, "agreement": "They agree on its sign, and span 0.63 eV (4% of ωB97M-V's).", "of_which_eV": {"zero-point": -0.03, "spin–orbit": -0.36}, "dissociation_energy_of_RuClBr⁺_into_these_in_ωB97M-V_eV": 5.29}, {"dissociative attachment": "e⁻ + RuClBr → RuCl⁻ + Br", "eV": {"ωB97M-V": 1.94, "PBE0-D3(BJ)": 2.14, "r²SCAN-D4": 2.18, "B2GP-PLYP-D3(BJ)": 1.99, "CCSD(T)": 1.92}, "agreement": "They agree on its sign, and span 0.26 eV (13% of ωB97M-V's).", "of_which_eV": {"zero-point": -0.03, "spin–orbit": -0.16}, "dissociation_energy_of_RuClBr⁻_into_these_in_ωB97M-V_eV": 4.76}, {"dissociative attachment": "e⁻ + RuClBr → RuCl + Br⁻", "eV": {"ωB97M-V": -0.06, "PBE0-D3(BJ)": 0.2, "r²SCAN-D4": 0.37, "B2GP-PLYP-D3(BJ)": 0.15, "CCSD(T)": 0.23}, "agreement": "They disagree on its sign, and span 0.43 eV (717% of ωB97M-V's).", "of_which_eV": {"zero-point": -0.03, "spin–orbit": -0.15}, "dissociation_energy_of_RuClBr⁻_into_these_in_ωB97M-V_eV": 2.76}, {"ion pair": "e⁻ + RuClBr → RuCl⁺ + Br⁻ + e⁻", "eV": {"ωB97M-V": 8.25, "PBE0-D3(BJ)": 8.35, "r²SCAN-D4": 8.42, "B2GP-PLYP-D3(BJ)": 8.33, "CCSD(T)": 8.35}, "agreement": "They agree on its sign, and span 0.17 eV (2% of ωB97M-V's).", "of_which_eV": {"zero-point": -0.02, "spin–orbit": 0.0}}]}], "notes": ["In ωB97M-V the lowest dissociative ionisation here is e⁻ + RuClBr → RuCl⁺ + Br + 2 e⁻, at 11.48 eV. It's the lowest in the other methods too.", "In ωB97M-V the lowest dissociative attachment here is e⁻ + RuClBr → RuCl + Br⁻, at -0.06 eV. It's the lowest in the other methods too."]}, "structures": [{"species": "RuClBr", "spin": "quintet", "⟨S²⟩_in_ωB97M-V": 6.01, "spins_relaxed": ["singlet", "triplet", "quintet"], "starts_relaxed": {"by the learned potential": 26, "by DFT": 16}, "in_ωB97X-D3(BJ)": {"parts": [{"part": "Ru", "count": 1, "Hirshfeld_charge_e": 0.52, "Hirshfeld_spin": 3.46}, {"part": "Cl", "count": 1, "distances_Å": {"Ru–Cl": 2.236}, "Hirshfeld_charge_e": -0.27, "Hirshfeld_spin": 0.27}, {"part": "Br", "count": 1, "distances_Å": {"Ru–Br": 2.369}, "Hirshfeld_charge_e": -0.25, "Hirshfeld_spin": 0.27}], "angles_degrees": {"Br–Ru–Cl": [180]}, "zero_point_energy_eV": 0.049, "harmonic_wavenumbers_cm⁻¹": "54 56 269 408", "atoms_Å": "Ru 0.000 0.000 0.000; Cl -1.855 0.516 1.137; Br 1.964 -0.546 -1.206"}}, {"species": "RuClBr⁺", "spin": "quartet", "⟨S²⟩_in_ωB97M-V": 3.77, "spins_relaxed": ["doublet", "quartet", "sextet"], "electronic_energies_of_other_low_spins_over_this_one_eV": {"sextet": {"ωB97M-V": 0.17, "PBE0-D3(BJ)": 0.01, "r²SCAN-D4": 0.0, "B2GP-PLYP-D3(BJ)": 0.05}}, "starts_relaxed": {"by the learned potential": 54, "by DFT": 21}, "in_ωB97X-D3(BJ)": {"parts": [{"part": "Ru", "count": 1, "Hirshfeld_charge_e": 0.79, "Hirshfeld_spin": 2.44}, {"part": "Cl", "count": 1, "distances_Å": {"Ru–Cl": 2.108}, "Hirshfeld_charge_e": 0.06, "Hirshfeld_spin": 0.28}, {"part": "Br", "count": 1, "distances_Å": {"Ru–Br": 2.241}, "Hirshfeld_charge_e": 0.15, "Hirshfeld_spin": 0.28}], "angles_degrees": {"Br–Ru–Cl": [107]}, "zero_point_energy_eV": 0.058, "harmonic_wavenumbers_cm⁻¹": "95 352 486", "atoms_Å": "Ru 0.000 0.000 0.000; Cl -2.102 -0.119 -0.096; Br 0.812 -0.903 -1.883"}}, {"species": "RuClBr⁻", "spin": "quartet", "⟨S²⟩_in_ωB97M-V": 3.77, "spins_relaxed": ["doublet", "quartet"], "starts_relaxed": {"by the learned potential": 40, "by DFT": 14}, "in_ωB97X-D3(BJ)": {"parts": [{"part": "Ru", "count": 1, "Hirshfeld_charge_e": -0.06, "Hirshfeld_spin": 2.75}, {"part": "Cl", "count": 1, "distances_Å": {"Ru–Cl": 2.313}, "Hirshfeld_charge_e": -0.47, "Hirshfeld_spin": 0.13}, {"part": "Br", "count": 1, "distances_Å": {"Ru–Br": 2.442}, "Hirshfeld_charge_e": -0.47, "Hirshfeld_spin": 0.13}], "angles_degrees": {"Br–Ru–Cl": [179]}, "zero_point_energy_eV": 0.042, "harmonic_wavenumbers_cm⁻¹": "67 68 216 328", "atoms_Å": "Ru 0.000 0.000 0.000; Cl 0.396 1.844 -1.339; Br -0.435 -1.935 1.424"}}], "notes_on_the_results": {"doubts": ["The spin–orbit shift, which is only rough for a transition metal's ions, is 0.36 eV for e⁻ + RuClBr → RuCl + Br⁺ + 2 e⁻ (and over 0.3 eV for 1 more threshold)."]}, "run_times": ["search over shapes, conformers and spins, with the learned potential OrbMol-v2 (3 atoms): 9 s on 4 vCPUs (Intel Xeon).", "ωB97X-D3(BJ) relaxations of a neutral species, with its vibrations, and its single points in four functionals and with spin–orbit coupling, and its ions at that structure, its Hartree–Fock orbitals and its dipole in small fields, in PySCF, 5 runs (1 to 3 atoms): 18 to 1,021 s each on 4 vCPUs (AMD EPYC).", "CCSD(T) in a quadruple-zeta basis, in PySCF, 12 runs (2 to 3 atoms): 70 to 615 s each on 8 vCPUs (AMD EPYC, Intel Xeon).", "search over the ions' shapes, conformers and spins, with the learned potential OrbMol-v2 (3 atoms): 24 s on 4 vCPUs (AMD EPYC).", "ωB97X-D3(BJ) relaxations of a cation, with its vibrations, and its single points in four functionals and with spin–orbit coupling, in PySCF, 5 runs (1 to 3 atoms): 14 to 910 s each on 4 vCPUs (AMD EPYC).", "ωB97X-D3(BJ) relaxations of an anion, with its vibrations, and its single points in four functionals and with spin–orbit coupling, in PySCF, 5 runs (1 to 3 atoms): 13 to 836 s each on 4 vCPUs (AMD EPYC).", "CCSD(T) in a quadruple-zeta basis, in PySCF, 6 runs (1 atoms): 6 to 16 s each on 4 vCPUs (AMD EPYC)."]}